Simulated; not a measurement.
{"property": "core-level binding energies and their shifts (XPS)", "surface": "α-cristobalite SiO₂(101) with 4.9 single silanols per nm²", "species": "What this step leaves on the surface.", "step": "Next cycle's ligand exchange, on α-cristobalite SiO₂(101) with 4.9 single silanols per nm²: first GaMe₃ binds at O–H and loses Me as CH₄; then H₂O replaces the grafted group's Me with OH, releasing CH₄ (twice); and in this step Hf(NMe₂)₄ binds at the grafted group's O–H and loses NMe₂ as HNMe₂", "equation": "Ga–O–H* + Hf(NMe₂)₄ → Ga–O–Hf(NMe₂)₃* + HNMe₂", "notation": "A star marks what is bound to the surface. The atoms before a grafted atom count the surface's hydrogens that its ligands have taken, and it may be bonded to more. Me is methyl and NMe₂ is dimethylamido.", "molecules": ["GaMe₃, trimethylgallium (TMGa)", "H₂O, water", "Hf(NMe₂)₄, tetrakis(dimethylamido)hafnium (TDMAH)", "HNMe₂, dimethylamine"], "structure_from": "r²SCAN+rVV10 in our DFT code relaxed it, after a search with a learned potential. Nothing here shows that the step occurs, and the product may have lower forms.", "series": ["Core levels after a step on α-cristobalite SiO₂(101) with 4.9 single silanols per nm²: first GaMe₃ binds at O–H and loses Me as CH₄; then H₂O replaces the grafted group's Me with OH, releasing CH₄ (twice); and in this step M(NMe₂)₄ binds at the grafted group's O–H and loses NMe₂ as HNMe₂, changing the central atom M", "Core levels after a step on α-cristobalite SiO₂(101) with 4.9 single silanols per nm²: first GaMe₃ binds at O–H and loses Me as CH₄; then H₂O replaces the grafted group's Me with OH, releasing CH₄ (twice); and in this step HfL₄ binds at the grafted group's O–H and loses L as HL, changing the ligand L", "Core levels after a step on α-cristobalite SiO₂(101) with 4.9 single silanols per nm², at a grafted M–OH: Hf(NMe₂)₄ binds at O–H and loses NMe₂ as HNMe₂, changing the hydroxide or amide that is grafted beneath"], "slab": "The slab was cut from the bulk crystal, with two sheets of tetrahedra. Its lowest layers are held at the bulk's places, and their cut bonds are capped with H. Its top was annealed with the learned potential PET-MAD-S 1.6, and r²SCAN+rVV10 then chose among several forms. Here its cell has 66 O, 32 Si, 34 H, Ga, Hf, 6 C and 3 N in all, on 1.63 nm², which makes 0.61 of the added species per nm².", "definition": "A binding energy is the energy that takes one electron out of that atom's core shell, with the other electrons relaxed and the nuclei held, as in the main line of an X-ray photoelectron spectrum (XPS). It counts from the clean face's vacuum level, with the substrate's own lines held where they are on the clean face, as spectra are aligned in practice. A measured spectrum counts from the sample's Fermi level, and so lies several eV lower, so it's the distances between the lines here, the substrate's included, that compare with one. A shift is this line less the other, so that a positive one is a higher binding energy. Its initial-state part is the change in the depth of the shell's Kohn–Sham level without a hole, and its final-state part is the rest, which is negative where the hole is better screened. Satellites, multiplets and vibrations are left out.", "method": "Plane-wave PAW DFT in VASP 6.6.1, in r²SCAN, HSE06 and PBEsol, all on that one structure, with a cutoff of 450 eV, real-space projectors, Gaussian smearing of 0.05 eV, the Γ point, and the Coulomb kernel cut off across the vacuum. The PAW files are O, Si_GW, H, Ga_d, Hf_sv_GW, C and N_GW. Each energy is the difference of two self-consistent total energies, with and without the hole (ΔSCF). The hole is spherical and has no spin, and the rest of the core is frozen. The runs have no spin. The electron leaves the slab. Our own classical correction turns the thin slab, with a hole in every cell, into a thick solid with one hole. It treats the hole as a charge in a layered dielectric (after Komsa and Pasquarello, Phys. Rev. Lett. 110, 095505, 2013), whose permittivity is the slab's own answer to a field in r²SCAN. With a hole the bands' fillings are held, with few or no empty bands, so VASP's warnings of too few bands and of their order are expected. The energy is minimised until a step gains under 3 meV, or for at most 16 steps (twice, if those still gain over 30), in PBEsol from the ground state's orbitals, and then in each other functional from the last one's. That aims at the state which grows out of the ground state, though where the hole pulls an empty level down, electrons can drift into it. Charges are Bader's, from critic2, and count the hole's own. They're only a rough guide to a shift, since a hole makes its atom's basin swell, and the border between two atoms of one element moves easily. So a species' gain of Bader electrons overstates what the hole draws from the slab, most of all where its atom is bonded to the surface. A bond here is a distance within about 0.4 Å of the sum of two covalent radii.", "scale": "The calculation gives only differences, so each functional is made to match one measured line of each element, which no shift depends on: Hf 4f7/2 at 14.2 eV from the Fermi level in hafnium (as given by the X-Ray Data Booklet), with HSE06 made to match r²SCAN on HfCl4 gas instead; Ga 2p3/2 at 1116.4 eV from the Fermi level in gallium (as given by the X-Ray Data Booklet), with HSE06 made to match r²SCAN on GaMe3 gas instead; O 1s at 539.9 eV in H2O gas (as given by Ozaki et al., 2016); N 1s at 405.52 eV in NH3 gas (as given by Jana and Herbert, 2023); C 1s at 290.84 eV in CH4 gas (as given by Wang and Chong, 2025); Si 2p3/2 at 107.1 eV in SiH4 gas (our estimate from the 107.3 eV that Ozaki et al., 2016 give for Si 2p, which we take for the doublet's centre). ", "known_errors": "Our lab check was on OH, water and small molecules on oxides, half of them on TiO₂. r²SCAN missed 14 measured shifts between two lines of one element in one sample by 0.30 eV on average, or 11% of their mean size (HSE06 by 0.31 eV and PBEsol by 0.29 eV), and by 1.1 at most, and had the right sign in 14 of the 14 of 0.2 eV or more. It missed 4 distances between lines of unlike elements by 0.34 eV on average, or 0.16% (HSE06 by 0.26 eV and PBEsol by 0.53 eV), and by 0.5 at most. That met our own marks. It had no case like this one, with such a species on this sort of substrate, so these values' errors may be larger. A transition metal's own line in a compound is less sure: r²SCAN missed 6 measured shifts of Ti, Cr, Fe and Co between gases by 0.45 eV on average, or 18% (HSE06 by 0.30 eV). The scale of Hf and Ga is set in a metallic crystal, and carries over to other materials less well. On such scales r²SCAN's binding energies of gases were off from measurements by -0.1 to +0.1 eV for Sn, -1.2 to -0.3 eV for Ti, -1.1 to -0.3 eV for Cr, +0.3 to +0.4 eV for Fe and +0.2 to +0.9 eV for Co (at most 0.3%), and no other element was tested. A distance between such a line and another element's has that error too, and shifts between like compounds should be surer. On the molecules by which we chose the PAW files, r²SCAN's shifts differed on average from those of all-electron PySCF, whose whole core relaxes, by 0.04 eV for Hf (2%; 3 molecules; 0.25 eV in the final-state part alone), 0.04 eV for Ga (2%; 4 molecules; 0.29 eV in the final-state part alone), 0.03 eV for O (2%; 8 molecules; 0.05 eV in the final-state part alone), 0.04 eV for N (1%; 8 molecules; 0.02 eV in the final-state part alone), 0.05 eV for C (1%; 10 molecules; 0.03 eV in the final-state part alone) and 0.18 eV for Si (7%; 6 molecules; 0.11 eV in the final-state part alone). In tests on a few insulators and semiconductors, a line moved by 0.03 eV on average and 0.16 at most with the holes twice as far apart, at the same coverage (21 holes, in PBEsol); by 0.03 eV on average and 0.10 at most with a thicker slab (9 holes, in PBEsol); by 0.01 eV on average and 0.08 at most with a finer k-mesh (15 holes, in PBEsol); by 0.03 eV on average and 0.13 at most with a cutoff of 600 eV and exact projectors (9 holes, in r²SCAN). Between our thin slabs of one compound, the distance of the substrate's own lines from each other varies by up to about 0.4 eV (0.7 in SrTiO₃). No shift of a surface species from a free molecule was checked against measurements, and such a one also has the error of the face's vacuum level. The lines are for this coverage, and include the field of the species in the other cells. In three PBEsol tests outside metals, a quarter of the coverage moved a line by 0.14 to 0.37 eV, or 14 to 27% of the species' change to the vacuum level. A line also depends on its structure: bonds 0.02 Å shorter moved one molecule's Hf 4f by 0.22 eV.", "doubts_on_the_structure": ["Each line's atom is described by its bonds in the structure that was used."], "substrate": {"about": "Its own lines are of a hole on one atom near the clean slab's middle, which is only 4 Å under its outermost atoms, moved by their initial-state shifts to the mean of that element's atoms there.", "binding_energy_eV": {"Si 2p3/2": {"r²SCAN": 108.64, "HSE06": 108.69, "PBEsol": 108.4}, "O 1s": {"r²SCAN": 537.97, "HSE06": 537.95, "PBEsol": 537.94}}, "electronic_permittivity_in_the_slab's_middle_in_r²SCAN": 2.2, "change_of_the_vacuum_level_from_the_clean_face's_in_r²SCAN_eV": -0.58}, "lines": [{"line": "Hf 4f7/2", "atom": "Hf1", "which_is": "Hf in C6H20GaHfN3O2, bonded to 3 N and O, and to 2 O of the surface", "atoms_like_it_with_itself": 1, "bond_lengths_ang": {"N": [2.02, 2.05, 2.24], "O": [2.05], "surface O": [2.3, 2.49]}, "height_over_the_clean_face's_outermost_heavy_atom_ang": 1.5, "binding_energy_eV": {"r²SCAN": 21.42, "HSE06": 21.43, "PBEsol": 21.06}, "shifts": [{"from": "free Hf(NMe2)4's Hf bonded to 4 N", "eV": {"r²SCAN": 1.22, "HSE06": 1.24, "PBEsol": 1.15}, "initial-state_part_in_r²SCAN_eV": 1.68, "final-state_part_in_r²SCAN_eV": -0.46}], "in_r²SCAN": {"bader_charge_without_and_with_the_hole_e": [2.48, 2.51], "species'_gain_of_bader_electrons_with_the_hole": 0.15, "correction_for_the_hole's_images_already_included_eV": 2.25}}, {"line": "Ga 2p3/2", "atom": "Ga2", "which_is": "Ga in C6H20GaHfN3O2, bonded to 2 O and N, and to 2 O of the surface", "atoms_like_it_with_itself": 1, "bond_lengths_ang": {"O": [1.86, 2.12], "N": [2.02], "surface O": [1.85, 1.95]}, "height_over_the_clean_face's_outermost_heavy_atom_ang": 0.8, "binding_energy_eV": {"r²SCAN": 1122.99, "HSE06": 1123.14, "PBEsol": 1122.77}, "shifts": [{"from": "free GaMe3's Ga bonded to 3 C", "eV": {"r²SCAN": -0.17, "HSE06": -0.01, "PBEsol": -0.3}, "initial-state_part_in_r²SCAN_eV": 0.19, "final-state_part_in_r²SCAN_eV": -0.36}], "in_r²SCAN": {"bader_charge_without_and_with_the_hole_e": [1.92, 2.28], "species'_gain_of_bader_electrons_with_the_hole": 0.26, "correction_for_the_hole's_images_already_included_eV": 2.18}}, {"line": "O 1s", "atom": "O3", "which_is": "O in C6H20GaHfN3O2, bonded to H, Hf and Ga", "atoms_like_it_with_itself": 1, "bond_lengths_ang": {"H": [0.96], "Hf": [2.05], "Ga": [2.12]}, "hydrogen_bonds": ["donated to O, 1.85 Å from the H"], "height_over_the_clean_face's_outermost_heavy_atom_ang": 0.7, "binding_energy_eV": {"r²SCAN": 536.6, "HSE06": 536.58, "PBEsol": 536.58}, "shifts": [{"from": "the substrate's own line", "eV": {"r²SCAN": -1.37, "HSE06": -1.37, "PBEsol": -1.36}, "initial-state_part_in_r²SCAN_eV": -0.82, "final-state_part_in_r²SCAN_eV": -0.55}, {"from": "free H2O's O bonded to 2 H", "eV": {"r²SCAN": -3.3, "HSE06": -3.32, "PBEsol": -3.32}, "initial-state_part_in_r²SCAN_eV": -0.24, "final-state_part_in_r²SCAN_eV": -3.06}], "in_r²SCAN": {"bader_charge_without_and_with_the_hole_e": [-1.34, -0.83], "species'_gain_of_bader_electrons_with_the_hole": 0.15, "correction_for_the_hole's_images_already_included_eV": 2.17}}, {"line": "N 1s", "atom": "N4", "which_is": "N in C6H20GaHfN3O2, bonded to 2 C and Hf", "atoms_like_it_with_itself": 2, "bond_lengths_ang": {"C": [1.45, 1.46], "Hf": [2.05]}, "height_over_the_clean_face's_outermost_heavy_atom_ang": 1.9, "binding_energy_eV": {"r²SCAN": 403.0, "HSE06": 403.03, "PBEsol": 403.16}, "shifts": [{"from": "free Hf(NMe2)4's N bonded to 2 C and Hf", "eV": {"r²SCAN": 0.04, "HSE06": 0.03, "PBEsol": 0.03}, "initial-state_part_in_r²SCAN_eV": 0.68, "final-state_part_in_r²SCAN_eV": -0.64}], "in_r²SCAN": {"bader_charge_without_and_with_the_hole_e": [-1.3, -1.19], "species'_gain_of_bader_electrons_with_the_hole": 0.09, "range_of_the_like_atoms'_initial-state_shifts_from_this_one_eV": [0.0, 0.16], "correction_for_the_hole's_images_already_included_eV": 2.25}}, {"line": "C 1s", "atom": "C5", "which_is": "C in C6H20GaHfN3O2, bonded to 3 H and N", "atoms_like_it_with_itself": 6, "bond_lengths_ang": {"H": [1.09, 1.1, 1.1], "N": [1.46]}, "height_over_the_clean_face's_outermost_heavy_atom_ang": 3.2, "binding_energy_eV": {"r²SCAN": 290.9, "HSE06": 290.92, "PBEsol": 290.87}, "shifts": [{"from": "free Hf(NMe2)4's C bonded to 3 H and N (the mean of 8 such atoms, at 290.92 eV in r²SCAN, which lie from 290.85 to 290.98)", "eV": {"r²SCAN": -0.02, "HSE06": -0.02, "PBEsol": -0.02}, "initial-state_part_in_r²SCAN_eV": 0.6, "final-state_part_in_r²SCAN_eV": -0.62}], "in_r²SCAN": {"bader_charge_without_and_with_the_hole_e": [0.34, -0.76], "species'_gain_of_bader_electrons_with_the_hole": 0.08, "range_of_the_like_atoms'_initial-state_shifts_from_this_one_eV": [-0.38, 0.24], "correction_for_the_hole's_images_already_included_eV": 2.33}}, {"line": "O 1s", "atom": "O6", "which_is": "O in C6H20GaHfN3O2, bonded to H and Ga", "atoms_like_it_with_itself": 1, "bond_lengths_ang": {"H": [0.96], "Ga": [1.86]}, "hydrogen_bonds": ["accepted from O, 1.51 Å from the H"], "height_over_the_clean_face's_outermost_heavy_atom_ang": 1.2, "binding_energy_eV": {"r²SCAN": 536.93, "HSE06": 536.89, "PBEsol": 536.96}, "shifts": [{"from": "the substrate's own line", "eV": {"r²SCAN": -1.04, "HSE06": -1.06, "PBEsol": -0.98}, "initial-state_part_in_r²SCAN_eV": -0.97, "final-state_part_in_r²SCAN_eV": -0.07}, {"from": "free H2O's O bonded to 2 H", "eV": {"r²SCAN": -2.97, "HSE06": -3.01, "PBEsol": -2.94}, "initial-state_part_in_r²SCAN_eV": -0.39, "final-state_part_in_r²SCAN_eV": -2.58}], "in_r²SCAN": {"bader_charge_without_and_with_the_hole_e": [-1.29, -0.77], "species'_gain_of_bader_electrons_with_the_hole": 0.18, "correction_for_the_hole's_images_already_included_eV": 2.19}}, {"line": "N 1s", "atom": "N7", "which_is": "N in C6H20GaHfN3O2, bonded to 2 C, Ga and Hf", "atoms_like_it_with_itself": 1, "bond_lengths_ang": {"C": [1.47, 1.47], "Ga": [2.02], "Hf": [2.24]}, "height_over_the_clean_face's_outermost_heavy_atom_ang": 2.6, "binding_energy_eV": {"r²SCAN": 404.03, "HSE06": 404.16, "PBEsol": 404.19}, "shifts": [{"from": "free Hf(NMe2)4's N bonded to 2 C and Hf", "eV": {"r²SCAN": 1.07, "HSE06": 1.16, "PBEsol": 1.06}, "initial-state_part_in_r²SCAN_eV": 1.63, "final-state_part_in_r²SCAN_eV": -0.56}], "in_r²SCAN": {"bader_charge_without_and_with_the_hole_e": [-1.29, -1.2], "species'_gain_of_bader_electrons_with_the_hole": 0.14, "correction_for_the_hole's_images_already_included_eV": 2.3}}, {"line": "O 1s", "atom": "O8", "which_is": "surface O bonded to H and Si, and to Hf of the species", "atoms_like_it_with_itself": 1, "bond_lengths_ang": {"H": [0.99], "Si": [1.68], "species Hf": [2.3]}, "hydrogen_bonds": ["donated to O, 1.85 Å from the H"], "height_over_the_clean_face's_outermost_heavy_atom_ang": -0.3, "binding_energy_eV": {"r²SCAN": 539.08, "HSE06": 539.1, "PBEsol": 538.94}, "shifts": [{"from": "the substrate's own line", "eV": {"r²SCAN": 1.11, "HSE06": 1.15, "PBEsol": 1.0}, "initial-state_part_in_r²SCAN_eV": 1.21, "final-state_part_in_r²SCAN_eV": -0.1}], "in_r²SCAN": {"bader_charge_without_and_with_the_hole_e": [-1.5, null], "correction_for_the_hole's_images_already_included_eV": 2.1}}, {"line": "O 1s", "atom": "O9", "which_is": "surface O bonded to Si, and to Ga and Hf of the species", "atoms_like_it_with_itself": 1, "bond_lengths_ang": {"Si": [1.61], "species Ga": [1.95], "species Hf": [2.49]}, "height_over_the_clean_face's_outermost_heavy_atom_ang": 0.0, "binding_energy_eV": {"r²SCAN": 536.67, "HSE06": 536.66, "PBEsol": 536.68}, "shifts": [{"from": "the substrate's own line", "eV": {"r²SCAN": -1.3, "HSE06": -1.29, "PBEsol": -1.26}, "initial-state_part_in_r²SCAN_eV": -0.61, "final-state_part_in_r²SCAN_eV": -0.69}], "in_r²SCAN": {"bader_charge_without_and_with_the_hole_e": [-1.51, -0.87], "correction_for_the_hole's_images_already_included_eV": 2.13}}, {"line": "O 1s", "atom": "O10", "which_is": "surface O bonded to Si, and to Ga of the species", "atoms_like_it_with_itself": 1, "bond_lengths_ang": {"Si": [1.58], "species Ga": [1.85]}, "height_over_the_clean_face's_outermost_heavy_atom_ang": -0.3, "binding_energy_eV": {"r²SCAN": 536.27, "HSE06": 536.25, "PBEsol": 536.31}, "shifts": [{"from": "the substrate's own line", "eV": {"r²SCAN": -1.7, "HSE06": -1.71, "PBEsol": -1.64}, "initial-state_part_in_r²SCAN_eV": -1.23, "final-state_part_in_r²SCAN_eV": -0.47}], "in_r²SCAN": {"bader_charge_without_and_with_the_hole_e": [-1.49, -0.84], "correction_for_the_hole's_images_already_included_eV": 2.09}}], "agreement_of_the_functionals": {"shifts_whose_sign_they_agree_on": 9, "shifts_whose_sign_they_disagree_on": 0, "other_shifts_within_0.1_eV_of_zero_in_one_or_more": 3, "their_mean_span": "0.08 eV, or 6% of the shifts' mean size"}, "clean_face's_top_atoms'_binding_energies_in_r²SCAN_eV": ["O bonded to H and Si, 0.3 Å deep: 538.52", "O bonded to 2 Si, 1.3 Å deep: 538.13", "O bonded to 2 Si, 1.9 Å deep: 538.04", "O bonded to 2 Si, 2.9 Å deep: 537.98"], "structure": {"about": "In Å, with z along the outward normal. The atoms with lines are numbered, and the rest of the species and the slab's nearest atoms follow.", "cell_ang": [[12.857, 0.0, 0.0], [-2.052, 12.692, 0.0], [0.0, 0.0, 23.0]], "atoms": ["Hf1 0.00 0.00 0.00", "Ga2 -2.07 2.03 -0.67", "O3 -1.88 -0.08 -0.83", "N4 1.83 0.83 0.38", "C5 2.37 0.60 1.72", "O6 -2.46 3.80 -0.26", "N7 -1.27 1.47 1.11", "O8 0.55 -1.32 -1.80", "O9 -0.29 2.00 -1.46", "O10 -3.52 1.84 -1.78", "H -1.76 4.28 0.18", "H -2.22 -0.31 -1.70", "C 2.68 1.77 -0.31", "H 2.51 1.55 2.25", "H 1.71 -0.02 2.32", "H 3.35 0.10 1.67", "H 2.34 1.95 -1.32", "H 3.72 1.40 -0.37", "H 2.72 2.74 0.21", "C -0.55 2.54 1.80", "C -2.30 0.92 2.00", "H 0.18 3.00 1.13", "H -0.01 2.15 2.67", "H -1.24 3.31 2.16", "H -2.91 0.18 1.48", "H -1.85 0.45 2.88", "H -2.97 1.72 2.36", "C -1.23 -2.43 1.45", "N -0.03 -1.66 1.15", "C 1.16 -2.45 1.43", "H -2.13 -1.88 1.15", "H -1.23 -3.39 0.93", "H -1.31 -2.64 2.53", "H 2.06 -1.94 1.09", "H 1.27 -2.66 2.50", "H 1.11 -3.42 0.91", "H 1.53 -1.42 -1.70", "H -3.45 4.69 -0.97", "Si -3.78 1.22 -3.21", "Si 0.03 2.77 -2.84", "Si 0.02 -1.99 -3.25", "O -2.95 -0.19 -3.39", "O 2.46 0.43 -3.27", "O -4.10 5.32 -1.45", "O 1.31 3.78 -2.77", "O 0.46 -0.93 -4.39", "O 0.80 -3.37 -3.41", "O -1.27 3.64 -3.26", "Si -3.03 -1.77 -3.72", "O -1.55 -2.29 -3.29", "O -3.28 2.24 -4.38", "O 0.31 1.69 -4.04", "O -5.30 0.75 -3.51", "O 3.37 -1.28 -1.60", "O 5.04 0.55 -2.80", "H 3.74 -2.17 -1.51", "O -4.10 -2.57 -2.81", "Si 3.78 -0.44 -2.95", "Si 1.29 0.47 -4.38", "O 3.85 3.98 -3.40"]}, "run_times": ["the ground state of a slab in VASP, in PBEsol and then r²SCAN and then HSE06, with its answer to a field (143 atoms): 958 s on 16 vCPUs (AMD EPYC).", "a core hole of a slab in VASP, in PBEsol and then r²SCAN and then HSE06, 10 runs (143 atoms): 668 to 1,232 s each on 16 vCPUs (AMD EPYC, Intel Xeon)."]}